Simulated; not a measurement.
{"formula": "RbTlFeBr4", "space_group": "P2_1", "property": "effective masses", "method": {"name": "r²SCAN+U+rVV10 without spin–orbit coupling or phonons, as the bare bands' conductivity masses, averaged over each edge's carriers at 300 K", "program": "The DFT code and BoltzTraP2 26.3.1"}, "notes": ["A carrier's mass is the harmonic mean over directions.", "The distance to the next band is the least at one k-point, among the states within 0.1 eV of the edge.", "Spin–orbit coupling on its heavy atoms can change the masses markedly.", "The moments are held in their order, which a real crystal may have lost at 300 K. Another order, even of nearly the same energy, can halve or double a heavy mass.", "Values are capped at 50 mₑ. A heavier mass is only rough, and the interpolation's noise can make it far too light.", "These masses can depend strongly on the U, and with the same U two codes differed by a quarter in one of our tests. Real carriers in such a crystal may hop as small polarons, which are left out.", "Coordinates of k are in the reciprocal axes of the conventional cell.", "The remaining notes are on the crystal's structure and ground state.", "In our tests on five chlorides and bromides, the gap in r²SCAN with a U was up to 1.5 eV too narrow.", "r²SCAN+U+rVV10 can choose the wrong magnetic order, or give one to a crystal that really has none.", "With a U, an order of the d orbitals can distort a crystal far more than it really does."], "caution": "Some of these results are doubtful; see the notes after them.", "structure": {"cell": {"a": 7.162, "b": 7.388, "c": 9.417, "beta": 109.73}, "sites": [["Rb", "2a", 0.1995, 0, 0.0388], ["Tl", "2a", 0.2795, 0.0029, 0.578], ["Fe", "2a", 0.2145, 0.4933, 0.7818], ["Br", "2a", 0.0166, 0.2509, 0.2826], ["Br", "2a", 0.0237, 0.74, 0.2892], ["Br", "2a", 0.3678, 0.4973, 0.0583], ["Br", "2a", 0.4257, 0.4746, 0.6284]], "relaxed_in": "r²SCAN+U+rVV10 (U = 2.5 eV on Fe)", "starting_structure": "a calculated one from the Alexandria database"}, "values": {"electron_mass_mₑ": 22, "electron_masses_by_direction_mₑ": {"at 4° from the normal to the ab plane": 10, "at 4° from a": 34, "along b": "over 50"}, "electron_density_of_states_mass_mₑ": 11, "effective_density_of_conduction_states_at_300_K_per_cm3": 8.9e+20, "conduction_bottom_at": "zone-boundary point k = (0, 0.5, 0.5)", "distance_to_the_next_conduction_band_of_its_spin_eV": 0.23, "hole_mass_mₑ": 6.6, "hole_masses_by_direction_mₑ": {"along b": 4.6, "at 2° from a": 4.8, "at 2° from the normal to the ab plane": 31}, "hole_density_of_states_mass_mₑ": 5.4, "effective_density_of_valence_states_at_300_K_per_cm3": 3.1e+20, "valence_top_at": "zone-boundary point k = (0.5, 0.5, −0.5)", "distance_to_the_next_valence_band_of_its_spin_eV": 0.48}, "ground_state": {"method": "r²SCAN+U+rVV10", "program": "dft", "energy_above_hull_meV_per_atom": 35, "magnetic_order": "antiferromagnetic"}, "notes_on_the_results": {"notes": ["Electrons, whose edge lies at the zone-boundary point k = (0, 0.5, 0.5): 10.3 mₑ at 4° from the normal to the ab plane, 34.1 at 4° from a and 110 along b, with a harmonic mean of 22.1. Their density-of-states mass, with all bands and valleys, is 10.8 mₑ. At the edge's own wavevector, the next band of its spin lies 0.29 eV higher. Among the states within 0.1 eV of the edge, that vertical distance falls to about 0.23 eV.", "The remaining notes are on the crystal's structure and ground state.", "The crystal's relaxation began in space group P2_1/m with 14 atoms in the primitive cell, and didn't keep that symmetry."], "on_the_method": {"known_error": "We have no test on magnets or on bands as narrow as its electrons' and holes', whose masses depend strongly on the functional and the U, and whose real carriers often hop as small polarons."}}, "run_times": {"this_property": ["r²SCAN+U+rVV10 single point with band energies, 4 runs (14 atoms, 90 k-points, spin-polarised): from 63 s (bands at 61 k-points) to 3.2 min (bands at 320 k-points) on 16 vCPUs (Intel Xeon), summing to 9.3 min.", "BoltzTraP2, band interpolation and Boltzmann transport (14 atoms, 8 bands, 306 irreducible k-points): 4 s on 4 vCPUs (Intel Xeon).", "Together these used 2.5 vCPU-hours."]}}